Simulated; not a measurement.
{"formula": "ZrTiN", "space_group": "Pmmn", "property": "band gap", "method": {"name": "HSE06, without phonons or spin–orbit coupling", "program": "dft", "known_error": "In our tests HSE06 closed several narrow gaps, of up to 0.3 eV, and an optical one of 0.75 eV. A zero can also be false where the real crystal has a lower symmetry."}, "notes": ["The calculation keeps the crystal's symmetry, so it could miss a gap that needs orbitals or charges to order, or atoms to pair."], "structure": {"origin_choice": 2, "cell": {"a": 3.187, "b": 4.108, "c": 6.624}, "sites": [["Zr", "2a", 0.25, 0.25, 0.1428], ["Ti", "2a", 0.25, 0.25, 0.5945], ["N", "2b", 0.25, 0.75, 0.6163]], "relaxed_in": "r²SCAN", "starting_structure": "a calculated one from the Alexandria database"}, "values": {"band_gap_eV": 0.0}, "ground_state": {"method": "r²SCAN", "program": "dft", "energy_above_hull_meV_per_atom": 73, "band_gap_eV": 0.0, "magnetic_order": "none"}, "run_times": {"this_property": ["HSE06 single point with band energies (6 atoms, 216 k-points, bands at 14 k-points): 74 s on 16 vCPUs (AMD EPYC).", "HSE06 single point (6 atoms, 216 k-points): 16 s on 16 vCPUs (AMD EPYC).", "Together these used 24 vCPU-minutes."]}}